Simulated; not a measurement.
{"material": "amorphous SiO₂/largely crystalline HfO₂ with an oxide layer of 75% Be and 25% Ti", "family": "dipole layers between amorphous silica and largely crystalline hafnia", "design": {"dopant": "Ti", "codopant": "Be", "share": 75}, "added_cations_1e14_per_cm2": {"Be": 5.44, "Ti": 1.81}, "method": "Learned potentials made this structure. NEP89 quenched the two films, and PET-MAD relaxed them, and then, with every mass set to 25 u, melted the middle of the stack at 5000 K, held it at 3200 K for 4.5 ps, cooled it to 1400 K in 9 ps and then to 100 K, and relaxed it. r²SCAN at 500 eV (PAW, Γ point, dipole correction) then relaxed it for up to 12 steps, towards 0.12 eV/Å. Atoms tagged 0 stayed where the potentials put them, and those tagged 2 moved as one body. The undoped stacks' and crystalline oxides' values were calculated beforehand in the DFT code, with the same PAW files. A threshold shift is the vacuum step of a blank, which is the same stack with a layer of HfO₂, less this stack's.", "check_against_measurements": "This method missed its check: for six elements, differences between mean shifts were 0.32 V off, where 0.25 was allowed and predicting no change gives 0.44. That supports a large change's direction, and not its size. The other quantities are unchecked. No measured shift was compared for Be. Measured with Ti alone, in other stacks: about +0.25 V for 1 nm of its oxide (Maeng et al., Applied Physics Letters 96, 082905, 2010).", "limits": "There is no silicon channel, gate metal or fixed charge, and the layer was put at the interface by hand. The potentials have no explicit long-range electrostatics. PET-MAD's energies favour large dipoles more than r²SCAN's do, so it probably exaggerates differences between layers. The slab's free faces can set its gap. The melt's height is fixed by an assumed volume for each oxide, which the added thickness mostly repeats.", "note": "This is one small glass. Its step scatters from glass to glass by 0.6 to 1.2 V, depending on the layer, so only the mean of many is a prediction. A state's shares are as the DFT code divides it among the atoms, and another division would give other shares.", "zero_of_the_shifts": "The blank only adds HfO₂ to HfO₂, which should shift nothing, yet its vacuum step lies 0.26 ± 0.05 V from that of the stack with no layer, for an unknown cause. So the zero of these shifts is unsure by about that much, and those from the blank were mostly more negative than the measured ones.", "threshold_shift_of_all_cells_V": {"mean": 0.125, "standard_error": 0.074, "cells": 128, "mean_from_the_stack_with_no_layer": 0.389}, "r2SCAN": {"vacuum_step_hafnia_less_silica_eV": -1.123, "slab_gap_eV": 3.233, "highest_filled_state_shares": {"Si": 0.0, "O": 0.96, "Hf": 0.04, "Ti": 0.0, "Be": 0.0}, "lowest_empty_state_shares": {"Si": 0.0, "O": 0.45, "Hf": 0.55, "Ti": 0.0, "Be": 0.0}, "threshold_shift_V": -0.037, "largest_force_left_eV_per_angstrom": 0.075, "dopants": {"Be": {"effective_coordination_number": 3.31, "oxygen_bond_angstrom": 1.594, "share_of_its_oxygens_on_Si": 0.47, "share_of_its_oxygens_on_Hf": 0.65}, "Ti": {"effective_coordination_number": 4.35, "oxygen_bond_angstrom": 1.864, "share_of_its_oxygens_on_Si": 0.5, "share_of_its_oxygens_on_Hf": 0.4}}, "Si_O_Si_bridges": 40, "oxygens_on_one_Si": 16, "O_O_bonds": 0}, "structure_from_the_learned_potentials": {"cell_angstrom": [10.5, 10.5, 28.0], "elements": "Si Si O O Si O Si O Si Si O O O O O O Si O O Si O O Si O O O O O Si O O O O Si O O Si Si O O Si O Si Si O O Si Si O O O O O O Si O O O O O O O Si O O Si O Si Si O O Si O O O O O O Hf O Hf O O O Hf O O O O O O O Hf O O Hf O O O Hf O Hf Hf Hf Hf O Hf O Hf Hf O Hf O O O O O Hf O O Hf Hf O O Hf Hf O O O O O O O O O Hf Hf O O O Hf O Hf Hf Ti O O O O O Be Be Be O Be O O O Ti O Be Be", "tags": "010100001110000111011110010011111110011000011100010101100011100111101110222111122111211111221222111121221221211221212112212121111211122211211112111111111111111111", "positions_angstrom": [[4.026, 0.804, 6.058], [10.053, 4.072, 14.985], [7.85, 9.579, 5.212], [7.95, 6.236, 10.01], [6.425, 9.243, 5.97], [7.815, 1.216, 8.426], [9.622, 6.257, 5.887], [5.628, 2.714, 8.706], [5.59, 6.064, 13.3], [7.88, 1.529, 12.075], [2.387, 6.532, 14.342], [0.784, 2.546, 5.367], [5.471, 4.987, 5.418], [0.204, 5.222, 5.187], [9.85, 6.064, 7.506], [5.648, 5.119, 9.633], [7.157, 2.495, 9.227], [9.426, 1.745, 11.596], [6.724, 6.075, 7.479], [7.092, 5.383, 8.923], [0.536, 4.175, 9.672], [3.336, 4.033, 9.987], [1.873, 3.272, 10.052], [9.876, 7.841, 5.54], [8.093, 5.905, 5.378], [4.48, 4.855, 13.489], [2.8, 4.302, 5.306], [1.184, 4.244, 7.38], [8.152, 6.4, 11.638], [7.105, 2.341, 10.866], [1.313, 6.452, 9.142], [2.138, 2.049, 9.042], [0.048, 8.605, 13.71], [4.636, 4.012, 9.014], [1.709, 2.696, 11.538], [3.598, 0.368, 7.592], [8.024, 10.09, 8.336], [1.982, 6.828, 10.564], [3.513, 7.277, 10.195], [4.524, 2.376, 5.902], [1.084, 0.961, 5.67], [5.212, 10.276, 5.586], [9.383, 9.387, 5.782], [1.936, 9.607, 11.102], [8.452, 4.084, 14.964], [7.84, 1.795, 13.692], [1.238, 4.073, 5.768], [2.177, 0.593, 8.38], [4.113, 4.438, 7.559], [1.296, 8.449, 16.423], [6.049, 7.687, 5.571], [1.983, 5.929, 11.947], [2.629, 0.649, 5.19], [8.165, 9.412, 9.769], [7.31, 9.158, 11.113], [6.734, 9.429, 7.572], [9.28, 9.691, 7.387], [1.032, 0.646, 7.258], [7.857, 3.92, 8.78], [1.185, 0.066, 12.145], [9.604, 5.938, 12.117], [10.432, 10.447, 5.089], [4.257, 4.004, 6.002], [1.194, 8.154, 11.141], [6.879, 5.688, 12.407], [4.385, 8.136, 11.266], [1.933, 10.025, 9.546], [0.467, 5.274, 8.4], [5.028, 0.619, 14.891], [8.039, 8.004, 11.96], [5.453, 9.722, 14.243], [6.55, 6.152, 5.885], [5.457, 9.847, 22.099], [7.923, 8.428, 20.756], [2.908, 9.971, 22.212], [9.403, 10.317, 18.062], [6.434, 8.336, 16.461], [6.612, 2.662, 17.809], [2.589, 10.04, 16.75], [10.431, 9.998, 22.255], [9.759, 1.424, 21.902], [1.442, 9.916, 18.56], [0.114, 8.277, 20.16], [1.311, 1.175, 16.642], [9.526, 4.762, 21.77], [9.09, 3.259, 18.497], [2.904, 3.253, 14.926], [8.716, 7.102, 14.508], [6.042, 0.77, 16.23], [0.172, 4.931, 20.109], [3.019, 6.628, 22.14], [7.947, 4.576, 20.586], [10.195, 1.672, 17.854], [0.523, 3.087, 22.049], [8.392, 6.454, 22.23], [6.679, 10.032, 20.529], [0.121, 1.229, 20.166], [0.138, 3.487, 13.609], [5.548, 4.791, 20.161], [2.486, 6.726, 16.429], [5.487, 1.372, 20.294], [5.094, 8.042, 18.003], [4.162, 8.31, 21.651], [1.852, 3.083, 20.523], [7.066, 2.794, 15.646], [2.675, 8.337, 20.236], [1.564, 10.034, 20.606], [8.604, 1.464, 16.2], [4.214, 1.124, 21.903], [7.83, 9.957, 16.787], [6.781, 6.55, 18.629], [9.584, 8.103, 21.807], [0.332, 6.514, 22.111], [5.374, 8.357, 20.012], [2.753, 4.875, 20.296], [1.229, 2.988, 18.571], [5.74, 1.814, 22.911], [5.2, 1.272, 18.189], [0.099, 3.316, 16.332], [8.61, 3.034, 22.611], [6.888, 6.402, 20.713], [0.399, 6.636, 13.489], [7.998, 0.944, 21.181], [5.925, 6.848, 14.659], [4.282, 5.011, 21.805], [7.674, 6.609, 16.085], [3.905, 8.306, 16.055], [6.69, 10.212, 18.541], [1.006, 6.675, 18.317], [3.438, 3.088, 21.974], [8.834, 8.126, 17.044], [3.806, 6.636, 17.948], [4.508, 7.074, 12.525], [5.511, 6.84, 22.087], [2.692, 1.219, 20.382], [1.646, 6.538, 20.542], [0.205, 4.748, 17.991], [10.388, 0.814, 14.037], [5.97, 4.367, 22.591], [2.064, 4.788, 16.951], [7.349, 4.469, 18.372], [5.815, 8.63, 10.754], [0.031, 8.507, 18.037], [6.8, 2.881, 21.672], [2.284, 2.925, 16.533], [8.43, 9.826, 14.852], [8.902, 5.537, 17.46], [3.465, 9.414, 11.645], [3.713, 2.332, 17.546], [4.145, 9.971, 18.045], [8.905, 0.832, 14.618], [0.433, 10.04, 13.4], [3.14, 5.95, 13.113], [6.62, 4.734, 16.46], [4.214, 3.44, 14.209], [3.478, 0.546, 15.282], [7.328, 0.01, 11.953], [0.151, 5.571, 15.161], [0.387, 2.002, 12.6], [5.311, 2.27, 14.431], [9.066, 8.568, 14.284], [5.308, 8.397, 15.141]]}, "structure_after_r2SCAN": {"cell_angstrom": [10.5, 10.5, 28.0], "elements": "Si Si O O Si O Si O Si Si O O O O O O Si O O Si O O Si O O O O O Si O O O O Si O O Si Si O O Si O Si Si O O Si Si O O O O O O Si O O O O O O O Si O O Si O Si Si O O Si O O O O O O Hf O Hf O O O Hf O O O O O O O Hf O O Hf O O O Hf O Hf Hf Hf Hf O Hf O Hf Hf O Hf O O O O O Hf O O Hf Hf O O Hf Hf O O O O O O O O O Hf Hf O O O Hf O Hf Hf Ti O O O O O Be Be Be O Be O O O Ti O Be Be", "tags": "010100001110000111011110010011111110011000011100010101100011100111101110222111122111211111221222111121221221211221212112212121111211122211211112111111111111111111", "positions_angstrom": [[4.026, 0.804, 6.058], [9.999, 4.138, 14.762], [7.85, 9.579, 5.212], [7.954, 6.278, 9.946], [6.425, 9.243, 5.97], [7.815, 1.216, 8.426], [9.622, 6.257, 5.887], [5.628, 2.714, 8.706], [5.584, 6.063, 13.139], [7.894, 1.535, 11.955], [2.406, 6.586, 14.16], [0.784, 2.546, 5.367], [5.471, 4.987, 5.418], [0.204, 5.222, 5.187], [9.85, 6.064, 7.506], [5.664, 5.115, 9.626], [7.168, 2.518, 9.184], [9.447, 1.634, 11.457], [6.724, 6.075, 7.479], [7.098, 5.387, 8.903], [0.556, 4.192, 9.679], [3.353, 4.036, 9.974], [1.894, 3.277, 10.034], [9.876, 7.841, 5.54], [8.093, 5.905, 5.378], [4.466, 4.862, 13.318], [2.8, 4.302, 5.306], [1.184, 4.244, 7.38], [8.16, 6.426, 11.569], [7.129, 2.424, 10.819], [1.316, 6.478, 9.074], [2.144, 2.058, 9.017], [0.027, 8.647, 13.567], [4.649, 4.012, 9.007], [1.769, 2.666, 11.506], [3.598, 0.368, 7.592], [8.024, 10.09, 8.336], [2.035, 6.834, 10.463], [3.529, 7.33, 10.032], [4.524, 2.376, 5.902], [1.084, 0.961, 5.67], [5.212, 10.276, 5.586], [9.383, 9.387, 5.782], [1.98, 9.605, 11.072], [8.4, 4.155, 14.776], [7.856, 1.836, 13.555], [1.238, 4.073, 5.768], [2.177, 0.593, 8.38], [4.113, 4.438, 7.559], [1.258, 8.513, 16.204], [6.049, 7.687, 5.571], [2.037, 5.878, 11.793], [2.629, 0.649, 5.19], [8.237, 9.408, 9.753], [7.308, 9.174, 11.044], [6.734, 9.429, 7.572], [9.28, 9.691, 7.387], [1.032, 0.646, 7.258], [7.868, 3.934, 8.725], [1.25, 0.069, 12.11], [9.636, 5.98, 11.974], [10.432, 10.447, 5.089], [4.257, 4.004, 6.002], [1.262, 8.13, 11.142], [6.907, 5.658, 12.312], [4.423, 8.155, 11.108], [1.913, 10.009, 9.519], [0.467, 5.274, 8.4], [4.982, 0.641, 14.644], [7.992, 8.021, 11.928], [5.416, 9.74, 14.008], [6.55, 6.152, 5.885], [5.377, 9.916, 21.857], [7.843, 8.497, 20.514], [2.827, 10.04, 21.97], [9.358, 10.366, 17.836], [6.389, 8.413, 16.228], [6.576, 2.696, 17.571], [2.541, 10.105, 16.533], [10.35, 10.067, 22.013], [9.679, 1.493, 21.66], [1.373, 9.991, 18.329], [0.03, 8.322, 19.914], [1.277, 1.24, 16.429], [9.446, 4.83, 21.527], [9.039, 3.317, 18.263], [2.815, 3.254, 14.634], [8.687, 7.132, 14.348], [5.989, 0.811, 15.985], [0.091, 5.003, 19.865], [2.938, 6.697, 21.898], [7.867, 4.645, 20.343], [10.147, 1.723, 17.631], [0.442, 3.156, 21.807], [8.312, 6.522, 21.988], [6.598, 10.101, 20.287], [0.039, 1.303, 19.925], [0.039, 3.522, 13.383], [5.464, 4.858, 19.916], [2.447, 6.779, 16.257], [5.406, 1.441, 20.051], [5.049, 8.112, 17.772], [4.082, 8.379, 21.408], [1.772, 3.152, 20.281], [7.025, 2.832, 15.42], [2.594, 8.406, 19.994], [1.483, 10.103, 20.364], [8.562, 1.511, 16.009], [4.134, 1.193, 21.661], [7.785, 10.004, 16.57], [6.721, 6.621, 18.376], [9.504, 8.172, 21.565], [0.252, 6.582, 21.869], [5.297, 8.427, 19.778], [2.672, 4.944, 20.054], [1.176, 3.055, 18.331], [5.659, 1.883, 22.669], [5.153, 1.337, 17.946], [0.057, 3.369, 16.097], [8.529, 3.102, 22.369], [6.808, 6.471, 20.471], [0.449, 6.709, 13.295], [7.917, 1.012, 20.939], [5.88, 6.876, 14.486], [4.201, 5.08, 21.562], [7.619, 6.659, 15.887], [3.879, 8.355, 15.854], [6.621, 10.264, 18.3], [0.954, 6.726, 18.064], [3.358, 3.157, 21.732], [8.773, 8.178, 16.848], [3.738, 6.721, 17.779], [4.542, 7.066, 12.331], [5.43, 6.909, 21.845], [2.612, 1.288, 20.14], [1.565, 6.607, 20.3], [0.147, 4.804, 17.746], [10.4, 0.854, 13.949], [5.89, 4.436, 22.349], [2.034, 4.835, 16.711], [7.295, 4.51, 18.137], [5.848, 8.638, 10.582], [-0.024, 8.567, 17.801], [6.719, 2.95, 21.429], [2.234, 2.98, 16.274], [8.416, 9.866, 14.651], [8.848, 5.587, 17.238], [3.528, 9.429, 11.545], [3.684, 2.391, 17.254], [4.085, 10.05, 17.826], [8.901, 0.874, 14.473], [0.45, 10.077, 13.333], [3.151, 5.931, 12.966], [6.551, 4.767, 16.238], [4.153, 3.425, 13.96], [3.432, 0.561, 15.036], [7.254, 0.052, 11.834], [0.142, 5.617, 14.939], [0.384, 1.993, 12.489], [5.262, 2.283, 14.173], [9.042, 8.592, 14.108], [5.271, 8.444, 14.936]]}, "run_times": ["melt and quench of 2 cells with the learned potential PET-MAD, 64 runs (162 atoms): 3,351 to 7,059 s each on 4 vCPUs (AMD EPYC).", "r²SCAN relaxation, 128 runs (162 atoms): 124 to 1,234 s each on 16 vCPUs (AMD EPYC, Intel Xeon).", "HSE06 single point, 4 runs (162 atoms): 381 to 1,154 s each on 16 vCPUs (AMD EPYC, Intel Xeon)."]}